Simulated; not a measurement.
{"formula": "Sr3Ni4Ge4", "space_group": "Immm", "property": "relaxed structure and formation energy", "method": {"name": "r²SCAN", "program": "dft", "known_error": "On alloys and other crystals with few anions or none in our tests, it missed measured formation enthalpies by 0.05 eV per atom and volumes by 1.5% on average. Its competing phases and elements may have used any of our builds. Put on one zero, their energies agreed within 0.13 meV per atom in nine of ten, but about one magnetic run in fifty ended in another state."}, "notes": ["A learned potential took the relaxation's first steps, and DFT finished it. No distortion of lower symmetry was looked for, except any that an order of spins or orbitals brings, so the crystal may be unstable against one.", "The hull is built from a list of measured and predicted phases of these elements, in the same method. Most of those were relaxed by a learned potential and then loosely by DFT, which in a few left the potential's cell as it was.", "In our tests the cohesive energies of 22 transition metals missed by 0.4 eV per atom on average, and a compound carries its elements' errors in proportion.", "The states at the Fermi level are averaged over about 0.1 eV.", "A label such as Sr1 counts that element's sites, in the structure's order.", "The formation energy is relative to fcc Sr (ferromagnetic in r²SCAN, unlike the real metal; the moments lower that metal by about 8 meV per Sr atom), ferromagnetic fcc Ni and diamond Ge.", "Our list of phases has no other structure of this formula, so none was compared."], "structure": {"cell": {"a": 4.161, "b": 4.38, "c": 23.873}, "sites": [["Sr", "2a", 0, 0, 0], ["Sr", "4j", 0.5, 0, 0.149], ["Ni", "4i", 0, 0, 0.2481], ["Ni", "4j", 0.5, 0, 0.3981], ["Ge", "4i", 0, 0, 0.4473], ["Ge", "4j", 0.5, 0, 0.2968]], "relaxed_in": "r²SCAN", "before_relaxation": {"source": "a calculated one from the Open Quantum Materials Database", "space_group": "Immm", "cell": {"a": 4.2, "b": 4.386, "c": 24.102}, "sites": [["Sr", "2a", 0, 0, 0], ["Sr", "4j", 0.5, 0, 0.1484], ["Ni", "4i", 0, 0, 0.2483], ["Ni", "4j", 0.5, 0, 0.3994], ["Ge", "4i", 0, 0, 0.4478], ["Ge", "4j", 0.5, 0, 0.2977]]}}, "values": {"formation_energy_eV_per_atom": -0.481, "energy_above_hull_meV_per_atom": 58, "cohesive_energy_eV_per_atom": 4.07, "band_gap_eV": 0.0, "states_at_fermi_level_per_eV_per_atom": 0.55, "unenhanced_sommerfeld_coefficient_mJ_per_K2_per_mol_of_atoms": 1.31, "density_g_per_cm3": 6.02, "volume_Å3_per_atom": 19.78, "magnetic_order": "none", "dimensions_of_bonding": 3, "is_polar": false, "nearest_neighbours_Å": {"Ni–Ge": 2.38, "Sr–Ni": 3.15}, "neighbours": {"Sr1": "4 Ni at 3.27 Å and 8 Ge at 3.27 Å", "Sr2": "8 Ni (2 at 3.15, 4 at 3.22 and 2 at 3.29 Å) and 6 Ge (2 at 3.17 and 4 at 3.29 Å) [1 more Ge at 3.53 Å]", "Ni1": "4 Ge (2 at 2.38 and 2 at 2.44 Å), 4 Ni at 3.02 Å and 4 Sr (2 at 3.15 and 2 at 3.29 Å)", "Ni2": "3 Ge (2 at 2.39 and 1 at 2.42 Å) and 6 Sr (4 at 3.22 and 2 at 3.27 Å)", "Ge1": "2 Ni at 2.39 Å, 1 Ge at 2.52 Å and 6 Sr (2 at 3.17 and 4 at 3.27 Å)", "Ge2": "5 Ni (2 at 2.38, 1 at 2.42 and 2 at 2.44 Å) and 4 Sr at 3.29 Å [1 more Sr at 3.53 Å]"}, "lowest_mixture_of_other_formulas": [{"formula": "SrNiGe", "space_group": "P2_13", "share_of_atoms": 0.545, "formation_energy_eV_per_atom": -0.554, "structure_is_by_analogy": true}, {"formula": "SrNi2Ge2", "space_group": "I4/mmm", "share_of_atoms": 0.455, "formation_energy_eV_per_atom": -0.521, "structure_is_from": "the Materials Project"}], "energy_above_that_mixture_meV_per_atom": 58}, "notes_on_the_results": {"notes": ["The SrNiGe in the mixture lies 3 meV per atom below a measured form, which is in space group Pnma (COD 4335169).", "The relaxed crystal is itself among the listed phases, one from OQMD.", "No lower state came from starting with parallel or opposed spins."]}, "run_times": {"relaxation_and_ground_state": ["The learned potential PET-OMat, first guess at the structure, which DFT may not use (11 atoms): 8 s on 4 vCPUs (AMD EPYC).", "r²SCAN single point, 7 runs (11 atoms): from 11 s (144 k-points, light settings) to 26 s (144 k-points, spin-polarised, light settings) on 4 vCPUs (AMD EPYC), summing to 2.2 min.", "r²SCAN single point, 5 runs: from 12 s (11 atoms, 480 k-points) to 25 s (22 atoms, 100 k-points, spin-polarised, light settings) on 16 vCPUs (AMD EPYC), summing to 1.8 min.", "r²SCAN relaxation (11 atoms, 200 k-points, 4 steps): 14 s on 16 vCPUs (AMD EPYC).", "r²SCAN single point with band energies (11 atoms, 200 k-points, bands at 186 k-points): 18 s on 16 vCPUs (AMD EPYC).", "Together these used 46 vCPU-minutes."]}}